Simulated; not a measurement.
{"property": "formation energy and charge levels of a defect in a 2D semiconductor or insulator", "host": "monolayer h-BN (honeycomb)", "formula": "BN", "defect": "As on a site of B beside O on a site of N", "symbol": "As_B–O_N", "series": ["Atoms on a site of B, beside O on a site of N, in monolayer h-BN, with what is put in changing", "Monolayers with As on the site of a cation beside O on the site of an anion, with the host changing"], "method": "Plane-wave PAW DFT in our DFT code, on a free-standing monolayer that repeats only in its plane, with no symmetry and no vibrations. r²SCAN+rVV10 made 67 rough relaxations in a cell of 50 sites at one k-point, from different sites, remade bonds, random moves and net spins, and from the lowest neutral shapes among 120 relaxations in a learned potential. The search had no starts from the learned potential PET-MAD. In 3,051 other cases its starts gave a neutral form over 0.1 eV (4% of a typical gap) below the other first starts' in 1.0%, and such a form of another defect in 2.4%. That test covered only neutral states. r²SCAN+rVV10 relaxed the lowest few at each charge in the main cell of 162 sites at Γ, and HSE06, which has no dispersion here, relaxed the lowest few of those, and each charge's shape at the next. r²SCAN+rVV10 also tried HSE06's lowest. rev-vdW-DF2 relaxed only r²SCAN+rVV10's lowest, or failing that HSE06's. Each of these three functionals has its own lattice, which is held. Forces were brought under 0.025 eV/Å. The charges from −2 to +2 were tried. The screened hybrid is a single point on HSE06's structure. It is r²SCAN with a share of exact exchange that follows the sheet's calculated screening, from 18% at short range to 100% at long range. Spin–orbit coupling is only in the values that name it, which are single points with any moment along the normal. Each listed charge's lowest state in the main cell was tested by our DFT code's search for lower electronic states. A charged cell is corrected to a lone defect by our own form of the dielectric-slab correction (after Komsa and others, Phys. Rev. X 4, 031044), with r²SCAN+rVV10's static polarisabilities and the far atoms' potentials.", "lab_check_and_known_error": "This kind missed its lab check for levels, sites and ionisation energies, and passed it for the type of doping. The levels were measured by tunnelling in Mo and W dichalcogenides on substrates, while these sheets are free, and are themselves uncertain by 0.1 to 0.35 eV. With spin–orbit shifts added, HSE06's one-electron levels missed 21 measured depths by 0.30 eV on average (14% of the gap, against a mark of 10%), mostly by being shallower, and ordered 87% of clearly different pairs rightly. Its charge transition levels missed 12 by 0.29 eV (15%), the screened hybrid's by 0.27 (14%), and both ordered only 55% rightly. HSE06 had the measured type of doping in 24 of 26 cases, and the site, shape or spin in 10 of 14, some of them measured on thicker crystals, and two hosts' ionisation energies missed by 3% on average. Before doubtful measurements were set aside those were 25 of 29, 10 of 15 and, for three hosts, 6%. No formation energy was checked against a measurement. In r²SCAN+rVV10, and mostly in Mo and W dichalcogenides, a cell about twice as large moved formation energies and levels by 0.02 eV on average (under 1% of the mean energy or gap), though a shallow carrier's can move by 0.2. In that functional VASP repeated 49 formation energies to 0.02 eV on average (0.7% of their mean size), and 99 levels to under 0.01 eV (0.3% of the gap). In 59 cases from across this kind, a search with three times the starts found an HSE06 state that was over 0.1 eV lower (4% of a typical gap) at 10 of 195 charges, by up to 0.85 eV, though at none in a Mo or W dichalcogenide.", "definitions": "A defect counts as named while its guests stay near their sites and no other atom leaves its own by most of a bond. Other defects of the same atoms, such as swaps, weren't searched in full. Charge transition levels are thermodynamic, between the lowest shapes and spins found at each charge, and include the weakly screened energy of charging a sheet in vacuum. Of the band gaps, only the screened hybrid's and G₀W₀'s have that energy too, so a level just beyond another method's edge (a negative depth) can be inside a free sheet's gap. The screened hybrid's depths can be a few tenths of an eV too large, as its gap is mostly wider than G₀W₀'s and lacks spin–orbit coupling. A substrate or a dielectric would narrow the gap, and make donors and acceptors shallower. A carrier spreads over the cell if its mean weight on the outer half of the atoms is over 60% of that on all. A charge that is only such a carrier isn't counted, and a method that doesn't hold a charge has no value for its levels. A defect that is positive at mid-gap acts as a donor, and one that is negative as an acceptor, while a neutral one may still be a deep trap. There two charges are given where a level lies within 0.1 eV, and a neutral defect's spread carrier counts as given up. The screening length is 2π times the in-plane polarisability. One-electron levels are Kohn–Sham eigenvalues above that method's valence band, aligned by the far atoms with no charge correction. They're among the ten bands on either side of the last filled one, less those that spread over the cell. Without spin or spin–orbit coupling each holds two electrons. HSE06's solid reservoirs have r²SCAN+rVV10's cells, which are scaled to its own minimum unless they hold layers, chains or molecules. In a limit that is rich in one of the host's elements, the monolayer sets the other's, and no further compound is considered. A method in which the monolayer is unstable against its elements has no such limits. Heights count from the bent sheet, and nearest atoms are in Å from the defect's middle, with z along the normal. Moments are Hirshfeld's. A small v is a vacancy.", "notes": ["The bottom of this sheet's conduction band is a weakly bound state near the vacuum level, so depths from it are less sure.", "As_B–O_N(+1) bends or strains the whole cell, so its energy depends on the cell's size.", "As_B–O_N(-1) bends or strains the whole cell, so its energy depends on the cell's size.", "At the charge +2, r²SCAN+rVV10 didn't hold a further hole at the defect.", "At the charge -2, r²SCAN+rVV10 didn't hold a further electron at the defect."], "host_values": {"lattice_constants_Å": {"HSE06": [2.495], "r²SCAN+rVV10": [2.499], "rev-vdW-DF2": [2.509]}, "bonds_in_HSE06_Å": {"B–N": [1.44]}, "band_gap_eV": {"HSE06": 5.67, "screened hybrid": 7.72, "r²SCAN+rVV10": 5.21, "rev-vdW-DF2": 4.36, "r²SCAN+rVV10 with spin–orbit coupling": 5.21, "G₀W₀ from r²SCAN, on HSE06's structure": 7.34}, "valence_band_from_the_vacuum_eV": {"HSE06": -6.57, "screened hybrid": -7.85, "r²SCAN+rVV10": -6.04, "rev-vdW-DF2": -5.97, "r²SCAN+rVV10 with spin–orbit coupling": -6.04}, "static_screening_length_in_r²SCAN+rVV10_Å": 8.6, "formation_energy_eV_per_formula_unit": {"HSE06": -2.67, "r²SCAN+rVV10": -2.69, "rev-vdW-DF2": -2.55}}, "formation_energy_when_neutral_eV": {"caution": "Some of these results are doubtful; see the notes after them.", "from solid As (R-3m), O₂ gas, α-B and N₂ gas": {"HSE06": 2.89, "r²SCAN+rVV10": 2.84, "rev-vdW-DF2": 2.78}, "on the two limits": "They are lower bounds, since a guest's own compounds with the host's elements may form first, which can raise them by several eV.", "B-rich, with As from solid As (R-3m) and O from O₂ gas": {"HSE06": 0.22, "r²SCAN+rVV10": 0.15, "rev-vdW-DF2": 0.23}, "N-rich, with As from solid As (R-3m) and O from O₂ gas": {"HSE06": 0.22, "r²SCAN+rVV10": 0.15, "rev-vdW-DF2": 0.23}, "notes_on_the_results": {"caution": ["The defect bends or strains the whole cell, so its energies depend on the cell's size, and a substrate would change them."]}}, "energy_to_part_it_into_its_two_neutral_defects_eV": {"HSE06": 2.69, "r²SCAN+rVV10": 2.6, "rev-vdW-DF2": 2.54}, "charge_with_the_Fermi_level_at_mid_gap": {"HSE06": "0", "screened hybrid": "0", "r²SCAN+rVV10": "0", "rev-vdW-DF2": "0"}, "charges_stable_within_the_gap": {"HSE06": [1, 0, -1], "screened hybrid": [1, 0, -1]}, "charge_transition_levels": [{"transition": "(+1/0)", "from_the_vacuum_eV": {"HSE06": -4.85, "screened hybrid": -4.96, "r²SCAN+rVV10": -4.88, "rev-vdW-DF2": -4.98, "r²SCAN+rVV10 with spin–orbit coupling": -4.88}, "above_the_valence_band_eV": {"HSE06": 1.72, "screened hybrid": 2.89, "r²SCAN+rVV10": 1.17, "rev-vdW-DF2": 0.99, "r²SCAN+rVV10 with spin–orbit coupling": 1.16}, "below_the_conduction_band_eV": {"HSE06": 3.95, "screened hybrid": 4.83, "r²SCAN+rVV10": 4.04, "rev-vdW-DF2": 3.37, "r²SCAN+rVV10 with spin–orbit coupling": 4.04}}, {"transition": "(0/-1)", "from_the_vacuum_eV": {"HSE06": -1.79, "screened hybrid": -1.77, "r²SCAN+rVV10": -1.8, "rev-vdW-DF2": -2.15, "r²SCAN+rVV10 with spin–orbit coupling": -1.81}, "above_the_valence_band_eV": {"HSE06": 4.78, "screened hybrid": 6.08, "r²SCAN+rVV10": 4.24, "rev-vdW-DF2": 3.82, "r²SCAN+rVV10 with spin–orbit coupling": 4.23}, "below_the_conduction_band_eV": {"HSE06": 0.89, "screened hybrid": 1.64, "r²SCAN+rVV10": 0.97, "rev-vdW-DF2": 0.54, "r²SCAN+rVV10 with spin–orbit coupling": 0.97}}], "agreement_of_the_methods": "HSE06, r²SCAN+rVV10 and rev-vdW-DF2 agree on the sign of the formation energy from the elements, and span 0.11 eV, or 4% of the largest. HSE06, screened hybrid, r²SCAN+rVV10 and rev-vdW-DF2 agree on its charge at mid-gap. From the vacuum, the 4 functionals' (+1/0) levels span 0.13 eV, or 2% of HSE06's gap. From the vacuum, the 4 functionals' (0/-1) levels span 0.38 eV, or 7% of HSE06's gap.", "states": [{"charge": 1, "method": "HSE06", "net_spin_μB": 0, "structure": "One As lies 1.12 Å along the normal from a site of B, with 2 N at 1.79 Å and 1 O at 1.97 Å. One O lies 0.09 Å along the normal and 0.13 Å sideways from a site of N, with 2 B at 1.44 Å and 1 As at 1.97 Å. The two sites are 1.44 Å apart. The sheet bends by 0.6 Å across the cell. The As and the O are 1.97 Å apart.", "Bader_charges_e": ["As +1.69", "O -1.55"], "one_electron_levels_in_the_gap_eV": {"HSE06": ["3.53: empty, 56% on As, 17% on B, 16% on N, 11% on O", "4.84: empty, 38% on B, 31% on As, 27% on N", "5.44: empty, 70% on B, 24% on N", "5.47: empty, 69% on B, 22% on N, 6% on O", "5.57: empty, 45% on B, 43% on N, 8% on As"], "r²SCAN+rVV10 with spin–orbit coupling": ["2.66 (×2): empty", "4.06 (×2): empty", "4.69 (×2): empty", "4.72 (×2): empty", "5.10 (×4): empty", "5.14 (×2): empty"]}, "charge_correction_eV": 0.91, "nearest_atoms": ["As 0.00 -0.51 1.69", "O 0.00 1.04 0.48", "B -1.28 1.69 0.35", "B 1.28 1.69 0.36", "N -1.35 -1.32 0.83", "N 1.35 -1.32 0.84", "N -1.25 3.08 0.16", "N 1.25 3.08 0.17", "N 2.48 0.91 0.46", "N -2.47 0.91 0.45", "B -2.54 -0.55 0.54", "B 2.54 -0.55 0.55", "B -1.27 -2.74 0.57", "B 1.27 -2.74 0.57", "B 0.00 3.81 0.11", "N 0.00 -3.43 0.57"]}, {"charge": 0, "method": "HSE06", "net_spin_μB": 1, "structure": "One As lies 1.42 Å along the normal and 0.13 Å sideways from a site of B, with 2 N at 1.85 Å. One O lies 0.27 Å along the normal and 0.11 Å sideways from a site of N, with 2 B at 1.38 Å. The two sites are 1.44 Å apart. The sheet bends by 0.6 Å across the cell. The As and the O are 2.63 Å apart.", "largest_moments_μB": ["As 0.74"], "Bader_charges_e": ["As +1.07", "O -1.63"], "one_electron_levels_in_the_gap_eV": {"HSE06": ["1.65: up, filled, 67% on As, 17% on N, 10% on B, 6% on O", "4.17: down, empty, 67% on As, 14% on N, 13% on B, 5% on O"], "r²SCAN+rVV10 with spin–orbit coupling": ["1.54: filled", "3.37: empty", "4.97: empty", "5.13: empty"]}, "nearest_atoms": ["As 0.00 -0.61 1.97", "O 0.00 1.08 -0.04", "B -1.22 1.71 0.09", "B 1.22 1.71 0.08", "N 1.36 -1.26 0.90", "N -1.36 -1.26 0.91", "N -1.25 3.14 0.03", "N 1.25 3.14 0.03", "N 2.45 0.96 0.27", "N -2.45 0.96 0.27", "B 2.49 -0.49 0.47", "B -2.49 -0.49 0.48", "B 1.27 -2.67 0.62", "B -1.27 -2.67 0.63", "B 0.00 3.87 -0.01", "N 0.00 -3.37 0.63"]}, {"charge": -1, "method": "HSE06", "net_spin_μB": 0, "structure": "One As lies 1.58 Å along the normal and 0.10 Å sideways from a site of B, with 2 N at 1.93 Å. One O lies 0.51 Å along the normal and 0.13 Å sideways from a site of N, with 2 B at 1.38 Å. The two sites are 1.44 Å apart. The sheet bends by 0.6 Å across the cell. The As and the O are 2.95 Å apart.", "Bader_charges_e": ["As +0.42", "O -1.65"], "one_electron_levels_in_the_gap_eV": {"HSE06": ["0.14: filled, 84% on N, 12% on B", "0.69: filled, 72% on N, 13% on As, 12% on B", "0.92: filled, 81% on N, 17% on B", "4.17: filled, 71% on As, 14% on N, 12% on B"], "r²SCAN+rVV10 with spin–orbit coupling": ["0.15 (×2): filled", "0.66 (×2): filled", "0.96 (×2): filled", "3.95 (×2): filled"]}, "charge_correction_eV": 0.97, "nearest_atoms": ["As 0.00 -0.59 2.03", "O 0.00 1.08 -0.40", "B -1.20 1.67 -0.08", "B 1.20 1.67 -0.09", "N 1.36 -1.24 0.83", "N -1.36 -1.25 0.84", "N -1.24 3.12 -0.03", "N 1.24 3.12 -0.04", "N 2.44 0.94 0.08", "N -2.44 0.94 0.10", "B 2.46 -0.51 0.35", "B -2.46 -0.51 0.36", "B 1.27 -2.64 0.61", "B -1.27 -2.65 0.62", "B 0.00 3.84 -0.04", "N 0.00 -3.37 0.61"]}], "run_times": ["r²SCAN+rVV10 single point in our DFT code (50 atoms): 9 s on 4 vCPUs (AMD EPYC).", "r²SCAN+rVV10 rough relaxations of the search, up to eight in turn, in our DFT code, 15 runs (50 atoms): 49 to 3,244 s each on 4 vCPUs (AMD EPYC 9755).", "relaxations with a learned potential, and not DFT (50 atoms): 4 s on one shared H100.", "r²SCAN+rVV10 single point in our DFT code, 5 runs (162 atoms): 28 to 129 s each on 16 vCPUs (AMD EPYC, AMD EPYC 9755).", "r²SCAN+rVV10 relaxation in our DFT code, 6 runs (162 atoms): 160 to 4,465 s each on 16 vCPUs (AMD EPYC 9755).", "HSE06 single point in our DFT code (162 atoms): 16 s on one H200.", "HSE06 relaxation in our DFT code, 7 runs (162 atoms): 17 to 55 s each on one H100.", "HSE06 search for a lower electronic state in our DFT code, 3 runs (162 atoms): 33 to 34 s each on one H100.", "r²SCAN+rVV10 search for a lower electronic state in our DFT code, 3 runs (162 atoms): 141 to 273 s each on 16 vCPUs (AMD EPYC 9755, Intel Xeon 6975P-C, Intel Xeon Platinum 8488C).", "screened hybrid single point in our DFT code (162 atoms): 33 s on one H200.", "screened hybrid single point with a search for a lower electronic state in our DFT code, 3 runs (162 atoms): 36 to 81 s each on one H100.", "rev-vdW-DF2 single point in our DFT code (162 atoms): 27 s on 16 vCPUs (AMD EPYC).", "rev-vdW-DF2 relaxation with a search for a lower electronic state in our DFT code, 3 runs (162 atoms): 110 to 366 s each on 16 vCPUs (AMD EPYC 9755, Intel Xeon 6975P-C).", "r²SCAN+rVV10 spin–orbit single point in our DFT code (162 atoms): 14 s on one H200.", "r²SCAN+rVV10 spin–orbit single point with a search for a lower electronic state in our DFT code, 3 runs (162 atoms): 12 to 22 s each on one H100."]}